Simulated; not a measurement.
{"formula": "Na3GaF6", "space_group": "P2_1/c", "property": "band gap under pressure", "method": {"name": "r²SCAN, from cells of slightly less and more volume with the shape and atoms relaxed, at 0 K", "program": "dft", "known_error": "In our tests of r²SCAN on nine mostly stiff crystals without moments, the gap's dE/d ln V was on average 1.0 eV from the measured one and its dE/dP 7 meV per GPa, though a soft crystal's error per GPa can be many times that."}, "notes": ["The remaining notes are on the crystal's structure and ground state.", "The gap of a halide in r²SCAN is typically 25 to 35% too narrow, by our tests."], "structure": {"cell": {"a": 5.418, "b": 5.68, "c": 9.478, "beta": 124.32}, "sites": [["Na", "2a", 0, 0, 0], ["Na", "4e", 0.2255, 0.0613, 0.7449], ["Ga", "2d", 0.5, 0, 0.5], ["F", "4e", 0.1636, 0.1774, 0.4479], ["F", "4e", 0.2608, 0.7232, 0.4281], ["F", "4e", 0.3928, 0.0547, 0.2745]], "relaxed_in": "r²SCAN", "starting_structure": "a calculated one from the Open Quantum Materials Database"}, "values": {"gap_slope_with_pressure_meV_per_GPa": 90.2, "gap_slope_with_log_volume_eV": -4.93, "least_direct_gap_slope_with_log_volume_eV": -4.99, "hydrostatic_bulk_modulus_GPa": 54.7}, "ground_state": {"method": "r²SCAN", "program": "dft", "energy_above_hull_meV_per_atom": 0, "band_gap_eV": 7.16, "magnetic_order": "none"}, "notes_on_the_results": {"notes": ["With 2% less and more volume (steps of 0.02 in ln V), and the shape and atoms relaxed, the pressure changes by +1.15 and −1.04 GPa, which is a bulk modulus of 54.7 GPa. Each 1% of volume changes a by 0.37%, b by 0.24% and c by 0.43%, and the angles too.", "The r²SCAN gap changes by +100 meV when squeezed and by −98 meV when stretched, so dE/d ln V is −4.93 eV and dE/dP is 90.2 meV per GPa.", "The least direct gap changes by +101 meV when squeezed and by −99 meV when stretched, so its dE/d ln V is −4.99 eV and its dE/dP is 91.3 meV per GPa."]}, "run_times": {"this_property": ["r²SCAN relaxation in a fixed cell, 9 runs (20 atoms, 160 k-points): from 10 s (1 step) to 23 s (3 steps) on 16 vCPUs (AMD EPYC), summing to 2.5 min.", "r²SCAN single point with band energies, 3 runs (20 atoms, 36 k-points): from 6 s (bands at 46 k-points) to 10 s (bands at 78 k-points) on 16 vCPUs (AMD EPYC), summing to 25 s.", "Together these used 47 vCPU-minutes."]}}